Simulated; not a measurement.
{"formula": "Sn3GeTe4", "space_group": "R3m", "property": "Bader charges", "method": {"name": "r²SCAN+rVV10, with Bader's analysis of the density", "program": "our DFT code", "known_error": "In our tests on over 100 crystals, our DFT code's and VASP's mean charges of an element differed by 0.01 e in the median, and by about 0.3 e at most, in perchlorates, where our DFT code's match a calculation with all the electrons."}, "notes": ["Sites are numbered by element in the order of the structure's list, and are given only where an element's atoms differ by 0.05 e or more.", "A Bader charge is not an oxidation state: in a salt it's usually smaller, and in an alloy it also counts how the atoms share the space.", "Our own script averages the atoms' charges, and gives any maximum of the density on a bond between two like atoms of a non-metal or metalloid to those atoms.", "The values leave out spin–orbit coupling.", "The remaining notes are on the crystal's structure and ground state.", "The ground state's two gaps alone don't show whether spin–orbit coupling has inverted the bands.", "With spin–orbit coupling a gap in r²SCAN+rVV10 is usually too narrow, unless the bands are inverted, so it needn't be nearer the real one than the gap without."], "caution": "The crystal's structure or ground state is in some doubt; see the notes after the results.", "structure": {"cell": {"a": 8.819, "c": 11.111}, "sites": [["Sn", "9b", 0.1669, 0.8331, 0], ["Ge", "3a", 0, 0, 0.6442], ["Te", "3a", 0, 0, 0.1822], ["Te", "9b", 0.1613, 0.8387, 0.518]], "relaxed_in": "r²SCAN+rVV10", "starting_structure": "an ordered model of a disordered alloy, made by putting other elements into a structure from the Materials Project or the Crystallography Open Database and relaxing it with the learned potential PET-OMat"}, "values": {"mean_charges_e": {"Sn": 0.68, "Ge": 0.41, "Te": -0.61}, "charges_of_unlike_sites_e": {"Te1": -0.67, "Te2": -0.59}, "mean_basin_volumes_Å3": {"Sn": 25.7, "Ge": 23.5, "Te": 37.2}}, "ground_state": {"method": "r²SCAN+rVV10", "program": "our DFT code", "energy_above_hull_meV_per_atom": 19, "magnetic_order": "none"}, "notes_on_the_results": {"notes": ["The remaining notes are on the crystal's structure and ground state.", "In r²SCAN+rVV10, a gap as narrow as this crystal's is often half the real one, or less."]}, "run_times": {"this_property": ["Our DFT code, r²SCAN+rVV10 single point with Bader charges (8 atoms, 175 k-points): 19 s on 4 vCPUs (AMD EPYC)."]}}